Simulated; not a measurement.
{"formula": "InN", "space_group": "P6_3mc", "property": "the elastic constants, and the bulk, shear and Young's moduli", "method": {"name": "small strains, starting from the crystal as relaxed in PBE", "program": "our DFT code", "run_in": "PBE", "as_run": ["Our DFT code strained the relaxed crystal, in PBE."], "in_general": "The cell is strained slightly along each independent direction, its atoms are relaxed, and the elastic constants are read from the stresses, in the ground state's own method and magnetic order. The moduli are Hill's means for a dense polycrystal at 0 K. They say how a perfect crystal gives at first, and nothing of when it yields or breaks. Our DFT code, VASP or ABINIT gives the forces and stresses, and our own scripts fit the constants to them. Outside our DFT code they also relax the atoms, and they correct VASP's stress for its cutoff."}, "notes": ["Our DFT code strained the relaxed crystal, in PBE."], "values": {"bulk_modulus_in_GPa": 122, "shear_modulus_in_GPa": 53, "Young's_modulus_in_GPa": 140}, "structure": {"cell": {"a": 3.58, "c": 5.787}, "sites": [["In", "2b", "1/3", "2/3", 0], ["N", "2b", "1/3", "2/3", 0.3788]], "relaxed_in": "PBE", "starting_structure": "a measured one from the Crystallography Open Database"}, "notes_on_the_results": {"notes": ["Elastic constants in GPa (atoms relaxed under strains of about 2%, x along a and y in the plane of a and b): C₁₁ = 200, C₁₂ = 92.6, C₁₃ = 75.8, C₃₃ = 206, C₄₄ = 47.4.", "A polycrystal, by Hill's mean: bulk modulus 122 GPa, shear modulus 53.4 GPa, Young's modulus 140 GPa, Poisson's ratio 0.31."]}, "run_times": {"this_calculation": ["Our DFT code, PBE relaxation in a fixed cell for the elastic constants, 4 runs (4 atoms, 5,733 k-points): from 20 s to 2.3 min (both of those: 4 steps) on 16 vCPUs (Intel Xeon), summing to 4.0 min."]}}